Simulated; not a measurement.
{"formula": "PbMoO4", "space_group": "I4_1/a", "property": "the gap in a hybrid that is tuned to an exact condition in this crystal", "method": {"name": "an optimally tuned hybrid, starting from the crystal as relaxed in r²SCAN", "program": "Our DFT code; Quantum ESPRESSO 7.5 and the patched development version 8.0dev_s227 for the tuning; Wannier90 4.0.3", "run_in": "an optimally tuned hybrid with spin–orbit coupling", "in_general": "It is a PBE-based variant of Wing et al.'s hybrid (arXiv:2012.03278). Exact exchange has a share 1/ε∞ at long range. At short range it is tuned until removing an electron from a valence Wannier function costs its level's depth. Elements beyond Ni bring spin–orbit coupling. On 16 simple solids' measured cells, ours missed measured gaps by 0.13 eV on average, 0.4 at worst, allowing for omitted zero-point motion. Quantum ESPRESSO gives the energies, Wannier90 the function, pydefect the images' term and our DFT code the bands. Our own scripts find the share and the function's level and spread, and take spin–orbit coupling and off-mesh edges from a simpler hybrid.", "caveats": ["With r²SCAN's permittivity in place of a hybrid's, this version's gaps lay 0.1 eV under the published method's on average in 16 solids, and 0.3 eV under at most."]}, "notes": ["The crystal as relaxed in r²SCAN was calculated, with no atom moved, in a hybrid based on PBE whose share of exact exchange changes smoothly with the distance between electrons, from one value to another, and is half-way at 1.3 Å. That distance, set by a range parameter of 0.2 per bohr, is held fixed. Quantum ESPRESSO and Wannier90 tuned the share, and our DFT code gave the bands.", "The share at short range was tuned on a Wannier function of the topmost isolated valence bands (12 per formula unit), the one whose mean level was highest in a first trial. Its centre is at O, and its spread is 1.17 Å².", "None of the solids behind this hybrid's stated error has an element beyond Ba, so its error here may be larger."], "structure": {"origin_choice": 2, "cell": {"a": 5.455, "c": 12.067}, "sites": [["Pb", "4a", 0, 0.25, 0.125], ["Mo", "4b", 0, 0.25, 0.625], ["O", "16f", 0.1385, 0.0165, 0.7063]], "relaxed_in": "r²SCAN", "starting_structure": "a measured one from the Crystallography Open Database"}, "values": {"band_gap_by_the_optimally_tuned_hybrid_in_eV": 3.96, "excess_of_the_least_direct_gap_over_the_band_gap_by_the_optimally_tuned_hybrid_in_eV": 0.14, "tuned_share_of_exact_exchange_at_short_range_in_%": 20, "spread_of_the_Wannier_function_that_it's_tuned_on_in_Å²": 1.17}, "notes_on_the_results": {"notes": ["At long range the share is 20.4%, the inverse of the electronic permittivity, which by perturbation theory in r²SCAN is 4.91, the mean of the principal values 4.65, 5.04 and 5.04.", "In exact theory, taking an electron out of the highest filled level costs just that level's depth. A solid's bands are too spread out to show whether a hybrid obeys this, so it is asked of the function. In a cell of 60 atoms, with 0.44 eV added for the hole's periodic images, taking the electron out cost 0.04 eV more than the depth at a share of 19%, and 0.33 eV less than the depth at a share of 28%. A straight line through those gives the tuned share, 20.0%. An error of a tenth in the images' term would move that by 1.1 points.", "Band gap in the tuned hybrid, with spin–orbit coupling: 3.96 eV, indirect, from a point near k = (0.34, 0.4, 0) to a point near k = (0.47, 0.03, 0.01). The least direct gap is 4.10 eV, at a point near k = (0.47, 0.01, 0). Without the coupling the band gap is 4.12 eV. Here k is in the reciprocal axes of the conventional cell."]}, "run_times": {"this_calculation": ["Our DFT code, r²SCAN DFPT permittivity and Born charges with their ground state (12 atoms, 75 k-points, 144-point k-mesh for the field's response in a reduced basis): 99 s on 16 vCPUs (Intel Xeon).", "pydefect, image-charge correction: 2 s on 4 vCPUs (AMD EPYC).", "Our DFT code, PBE-based global hybrid single point with band energies (12 atoms, 75 k-points, bands at 6 k-points): 46 s on 16 vCPUs (AMD EPYC).", "Our DFT code, range-separated hybrid single point (12 atoms, 75 k-points): 21 s on 16 vCPUs (Intel Xeon).", "Our DFT code, PBE-based global hybrid+SOC single point with band energies (12 atoms, 75 k-points, bands at 4 k-points): 4.6 min on 16 vCPUs (Intel Xeon)."]}}